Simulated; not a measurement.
{"formula": "C28H34CdN6O10", "space_group": "P-1", "property": "refractive index and optical absorption", "method": {"name": "r²SCAN+rVV10 by independent particles, moved to HSE06's gap, without excitons, local fields, phonons or spin–orbit coupling", "program": "dft", "known_error": "In our tests on 54 crystals with direct gaps over 1.2 eV, it missed the refractive index measured below the gap by 3% on average, while Abbe numbers were about a quarter too high, and absorption near the edge was often only half the measured."}, "notes": ["Local fields would lower the index and the absorption most for light polarised perpendicular to its chains.", "Coordinates of k are in the reciprocal axes of the conventional cell.", "The remaining notes are on the crystal's structure and ground state.", "The gap in r²SCAN+rVV10 is typically 20 to 30% too narrow, by our tests."], "values": {"refractive_index_at_long_wavelengths": 1.73, "electronic_permittivity": 2.99, "refractive_index_at_589_nm": 1.77, "refractive_index_at_589_nm_by_polarisation": {"at 32° from c": 1.58, "at 9° from a": 1.8, "at 50° from b": 1.91}, "birefringence_at_long_wavelengths": 0.28, "birefringence_at_589_nm": 0.323, "abbe_number": 24, "onset_of_direct_absorption_at_1_per_μm_eV": 4.47, "onset_above_band_gap_eV": 0.01, "onset_of_direct_absorption_at_10_per_μm_eV": 4.55, "direct_absorption_at_589_nm_per_μm": 0, "efficiency_of_an_ideal_solar_cell_0.5_μm_thick_by_direct_absorption_percent": 0.0}, "structure": {"cell": {"a": 5.626, "b": 9.519, "c": 13.87, "alpha": 75.02, "beta": 89.6, "gamma": 84.14}, "sites": [["N", "2i", 0.109, 0.8123, 0.139], ["N", "2i", 0.2655, 0.4383, 0.3729], ["N", "2i", 0.3643, 0.9763, 0.3919], ["H", "2i", 0.0165, 0.7648, 0.7266], ["H", "2i", 0.0713, 0.0776, 0.683], ["H", "2i", 0.0779, 0.3073, 0.5445], ["H", "2i", 0.1257, 0.4908, 0.7332], ["H", "2i", 0.13, 0.1261, 0.3617], ["H", "2i", 0.1438, 0.3632, 0.3752], ["H", "2i", 0.2111, 0.2696, 0.874], ["H", "2i", 0.2084, 0.4587, 0.1232], ["H", "2i", 0.197, 0.8381, 0.5068], ["H", "2i", 0.2268, 0.8605, 0.8835], ["H", "2i", 0.2849, 0.4813, 0.94], ["H", "2i", 0.4357, 0.8772, 0.1667], ["H", "2i", 0.4362, 0.9019, 0.7179], ["H", "2i", 0.4685, 0.8926, 0.9298], ["H", "2i", 0.4562, 0.3261, 0.1536], ["H", "2i", 0.4611, 0.647, 0.0263], ["H", "2i", 0.4503, 0.3376, 0.692], ["Cd", "1a", 0, 0, 0], ["C", "2i", 0.0037, 0.5879, 0.2458], ["C", "2i", 0.0445, 0.289, 0.8317], ["C", "2i", 0.154, 0.2548, 0.0955], ["C", "2i", 0.223, 0.5653, 0.2978], ["C", "2i", 0.2292, 0.1005, 0.6389], ["C", "2i", 0.233, 0.2267, 0.5621], ["C", "2i", 0.3158, 0.7928, 0.1904], ["C", "2i", 0.3136, 0.3733, 0.0973], ["C", "2i", 0.3598, 0.8536, 0.4647], ["C", "2i", 0.3805, 0.6729, 0.2697], ["C", "2i", 0.426, 0.4384, 0.9972], ["C", "2i", 0.4339, 0.0023, 0.6588], ["C", "2i", 0.4435, 0.2509, 0.5096], ["C", "2i", 0.469, 0.3873, 0.4303], ["O", "2i", 0.0131, 0.2143, 0.3451], ["O", "2i", 0.044, 0.7439, 0.8619], ["O", "2i", 0.2311, 0.1589, 0.0504], ["O", "2i", 0.3087, 0.9369, 0.9031], ["O", "2i", 0.3452, 0.5542, 0.58]], "relaxed_in": "r²SCAN+rVV10", "starting_structure": "a measured one from the Crystallography Open Database"}, "ground_state": {"method": "r²SCAN+rVV10", "program": "dft", "energy_above_hull_meV_per_atom": 151, "magnetic_order": "none"}, "notes_on_the_results": {"notes": ["Every transition is moved up by 0.92 eV, which makes the least direct gap 4.47 eV, as in HSE06. That is also its band gap, to within 0.02 eV.", "The transition across r²SCAN+rVV10's least direct gap, at the zone-boundary point k = (0.5, 0.5, 0), is weak: its Kane energy 2|p|²/m is 0.09 eV, as a mean over polarisations. The first transition at that point whose mean Kane energy is 1 eV or more lies 0.18 eV higher. But absorption is strong just above that gap, so the transition across the least direct gap doesn't describe the edge.", "Some polarisation reaches 1 per μm at 4.47 eV, and at 4.74 eV all of them do, a spread of 0.27 eV. The first polarisation lies at 50° from a and the last at 36° from c, 88° apart.", "Up to 11 eV, the mean ε₂, smoothed by 0.1 eV, has peaks of 2.7 at 4.7 eV, 3.0 at 6.5 eV, 1.6 at 7.7 eV and 1.4 at 10.5 eV.", "The onsets share the error of HSE06's gap. In our tests on crystals other than halides to which it gave 4 to 6 eV, HSE06 missed 14 measured band gaps by 0.4 eV on average, nearly always too narrow, and 28 edges of absorption by as much, either way."]}, "run_times": {"this_property": ["HSE06 single point with band energies (79 atoms, 12 k-points, bands at 6 k-points): 41 s on 32 vCPUs (AMD EPYC).", "r²SCAN+rVV10 single point with independent-particle optics (79 atoms, 30 k-points, 308 bands, k·p interpolation between the k-points): 71 s on 16 vCPUs (AMD EPYC).", "r²SCAN+rVV10 single point with independent-particle optics (79 atoms, 30 k-points, 1 k-point for the optics, 116 empty bands): 46 s on 16 vCPUs (AMD EPYC).", "Together these used 53 vCPU-minutes."]}}